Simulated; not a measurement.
{"step": "HF* + O* → OH* + F*", "covered_by": "O*, 7 in the cell, or 6.2 a nm²", "face": "Mo(110)", "about": "Part of a network of reactions for the thermal atomic layer deposition of Mo on itself. The slab was cut from the crystal at rev-vdW-DF2's lattice (a = 3.149 Å), and is 6.7 Å thick, with its lowest 50% of atoms held. In rev-vdW-DF2's tests of this slab with Cl, CO and an adatom, a finer k-mesh than the energies' moved an energy of adsorption by up to 0.03 eV (1.5%), a wider cell (where the site was the same) by 0.02 eV (0.8%), and more held layers by 0.02 eV (0.9%), where the percentages are of those energies' mean size. ", "method": "Plane-wave PAW DFT in our DFT code. rev-vdW-DF2 made the structures and vibrations, from starts that learned potentials proposed, and r²SCAN+rVV10, optB88-vdW and RPBE are single points on those structures. optB88-vdW is close kin to rev-vdW-DF2, so their agreement shows little. RPBE has no dispersion, so it binds large fragments too weakly, to the slab and to each other. A star marks what is adsorbed. Energies are electronic, with no zero-point energy unless they say so. PET-MAD ran with D3 dispersion. The slab is Mo64, with its lowest 32 atoms held, in a cell of 1.12 nm² by 22.5 Å, with a dipole correction. Its k-mesh is 2×2 shifted for structures and 3×3 for energies, which are extrapolated from a Gaussian smearing of 0.2 eV. Each energy had a search for lower electronic states. rev-vdW-DF2's also tested for a magnet, and the other methods have spin only where it found one. In a bond or a structure the slab's atoms are marked (s) and the layer's (l), and z is from the slab's highest atom under the layer alone. Atoms count as bonded within 1.22 times the sum of their covalent radii plus 0.1 Å, and hollows of different stacking aren't told apart. Wavenumbers are with the slab held still, so by the reduced mass the stretch of a bond to one of its atoms is too low, by up to about half where that atom is much the lighter. The layer is held still too, so the stretch of a heavy atom's bond to one of its light atoms can be several times too low. The layer's copies are spectators, and whatever the equation names is added to them. Every structure has that same count, which stay whole on the slab but are arranged anew, and its energy is taken against the layer alone, as its own search arranged it, which needn't be the lowest way. What is added can squeeze the spectators into the rest of a small cell, which can cost more than on a wide face at this coverage. Only a metal atom that is added, bare or in a complex, may bond to spectators, and not if one of its ligands is their like. Any other bond to one counts as another species, and so as another step. Whether such a layer would form, or last at a process's temperature, isn't tested here. Each reactant and product is at its lowest found, in a cell of its own with the whole layer.", "the_layer_alone_in_rev-vdW-DF2": {"copies_by_their_bonds": {"O to 3 Mo": 7}}, "search": "The learned potential PET-MAD began 18 scans and 40 guesses with the bonds half made, tried tops in 64 further arrangements of the spectators, and refined the lowest. DFT tried 2 of its lowest paths, and a lower one may exist. Moves between sites, of the spectators too, are taken to be faster than the step.", "known_errors": ["Against 15 barriers of small molecules on Ru, Rh, Ir and NiAl, derived from measurements (three are those of functionals that match molecular beams, one of them RPBE), the mean absolute error was 0.41 eV (46% of the mean size) in rev-vdW-DF2, 0.50 (55%) in r²SCAN+rVV10, 0.35 (39%) in optB88-vdW and 0.16 (18%) in RPBE. On average rev-vdW-DF2 put the 7 from the gas 0.56 eV (77%) too low, the 5 splittings on the surface 0.29 eV (31%) too low and the 3 recombinations 0.28 eV (22%) too high. In rev-vdW-DF2, 29 differences between them of over 0.2 eV (0.87 on average) were 58% off, and 86% had the right sign. So rev-vdW-DF2 missed our pass mark (0.2 eV and 25%, with differences under 50% off and 85% right in sign). RPBE met it. Trends between faces are barely tested. No measured case had a halogen, a precursor or a large ligand, or was on Mo or a silicide.", "That check is of clean faces. Among spectators only two values were checked, water's binding among O on Ru and CO's barrier to burning among O on Rh (with 0.44 of a layer, against the measured 0.5), and the mean absolute error was 0.18 eV (20% of the mean size) in rev-vdW-DF2, 0.33 (37%) in r²SCAN+rVV10, 0.18 (21%) in optB88-vdW and 0.27 (30%) in RPBE. These are too few for a pass.", "A lower arrangement may exist. A fragment that is no step's reactant has seldom had such a start.", "Of 161 random states and tops on covered faces, a search twice as long from another seed found one lower by over 0.1 eV for 29 (18%), by 1.12 eV at most, and only a higher one for 25. It found one for 1 of the 2 that had none.", "In 14 random cases with no spin in the narrower cells, VASP's r²SCAN+rVV10 gave the saddles' heights over their two ends within 0.008 eV of this program's on average (1.0% of their mean size), and 0.04 eV at worst."], "outcome": "The top is a saddle that was converged on DFT's forces, with a negative curvature along its mode. DFT relaxations from its two sides gave the structures before and after it. Those could stop at 0.05 eV/Å, so either may be a shelf and no true minimum.", "top_above_the_reactants_eV": {"covered": {"rev-vdW-DF2": 0.09, "r²SCAN+rVV10": 0.07, "optB88-vdW": 0.08, "RPBE": 0.08, "range": "0.02 eV, of values near zero (0.02 eV without RPBE)"}, "clean": {"rev-vdW-DF2": -0.02, "r²SCAN+rVV10": -0.05, "optB88-vdW": -0.03, "RPBE": 0.08}}, "top_above_the_products_eV": {"covered": {"rev-vdW-DF2": 0.72, "r²SCAN+rVV10": 0.87, "optB88-vdW": 0.75, "RPBE": 0.63, "range": "0.24 eV, 32% of their mean size (0.15 eV without RPBE)"}, "clean": {"rev-vdW-DF2": 0.54, "r²SCAN+rVV10": 0.66, "optB88-vdW": 0.58, "RPBE": 0.44}}, "reaction_energy_eV": {"covered": {"rev-vdW-DF2": -0.64, "r²SCAN+rVV10": -0.8, "optB88-vdW": -0.66, "RPBE": -0.55, "range": "0.25 eV, 38% of their mean size (0.16 eV without RPBE)", "signs": "agree"}, "clean": {"rev-vdW-DF2": -0.56, "r²SCAN+rVV10": -0.71, "optB88-vdW": -0.62, "RPBE": -0.35}}, "rise_of_the_top_from_the_clean_face_eV": {"rev-vdW-DF2": 0.28, "r²SCAN+rVV10": 0.26, "optB88-vdW": 0.31, "RPBE": 0.41, "range": "0.15 eV, 48% of their mean size (0.05 eV without RPBE)", "signs": "agree"}, "rates": {"about": "By transition-state theory, at kT/h over the highest in free energy of the top and the two sides, with no tunnelling, diffusion or count of equivalent paths. Where two fragments meet, a constant is per site, and is to be multiplied by both coverages. The adsorbate's atoms vibrate harmonically on a rigid slab, with imaginary modes and those under 50 cm⁻¹ raised to that, which understates the entropy of what is loosely bound. They leave out the layer's own vibrations and the entropy of its arrangements.", "°C": [200, 300, 400], "forward": {"rev-vdW-DF2_zero_point_change_to_the_top_eV": -0.07, "rev-vdW-DF2_prefactor_over_the_top_at_300_°C_per_s": "8.2e+12", "log10_rate_constant_per_s": {"rev-vdW-DF2": [12.7, 12.8, 12.8], "r²SCAN+rVV10": [12.9, 12.9, 13.0], "optB88-vdW": [12.7, 12.8, 12.8], "RPBE": [12.8, 12.8, 12.9], "range": [0.2, 0.1, 0.2], "range_without_RPBE": [0.2, 0.1, 0.2]}}, "backward": {"rev-vdW-DF2_zero_point_change_to_the_top_eV": -0.1, "rev-vdW-DF2_prefactor_over_the_top_at_300_°C_per_s": "8.8e+12", "log10_rate_constant_per_s": {"rev-vdW-DF2": [6.3, 7.5, 8.3], "r²SCAN+rVV10": [4.7, 6.2, 7.2], "optB88-vdW": [6.1, 7.3, 8.1], "RPBE": [7.3, 8.3, 9.0], "range": [2.6, 2.1, 1.8], "range_without_RPBE": [1.6, 1.3, 1.1]}}}, "in_rev-vdW-DF2": {"apart": {"HF*": "F to 1 Mo", "O*": "O to 3 Mo", "F*": "F to 3 Mo", "OH*": "O to 3 Mo"}, "along_the_path": {"before": {"eV_against_the_top_on_the_structures_mesh": -0.02, "parting_F1–H2_Å": 0.99, "forming_H2–O3_Å": 1.56, "bonded": "F to 1 Mo; O to 3 Mo"}, "top": {"eV_against_the_top_on_the_structures_mesh": 0.0, "parting_F1–H2_Å": 1.13, "forming_H2–O3_Å": 1.25, "bonded": "F to 1 Mo; O to 3 Mo"}, "after": {"eV_against_the_top_on_the_structures_mesh": -0.55, "parting_F1–H2_Å": 2.96, "forming_H2–O3_Å": 0.98, "bonded": "F to 2 Mo; O to 3 Mo"}}, "at_the_top": {"bonds_to_the_slab_Å": {"F1–Mo(s)": [2.22], "O3–Mo(s)": [2.05, 2.06, 2.25]}, "own_bonds_Å": {"F1–H2": 1.13, "H2–O3": 1.25}, "bader_charge_e": -1.18, "bader_charges_e": {"F1": -0.71, "H2": 0.66, "O3": -1.13}, "work_function_eV": {"the_layer_alone": 5.21, "with_it": 5.42}, "wavenumbers_cm-1": "426i 69 184 354 425 493 786 1086 1552", "to_the_nearest_spectators_Å": ["O3–O(l) 2.72", "O3–O(l) 2.74", "F1–O(l) 4.07"], "structure_Å": "F1 0.00 0.00 2.24; H2 0.22 1.10 2.07; O3 0.37 2.00 1.22; Mo(s) 0.03 0.13 0.02; Mo(s) 1.73 2.88 -0.03; Mo(s) -1.02 2.88 -0.01; O(l) 3.08 1.83 1.11; O(l) -2.36 1.82 1.12; O(l) 0.54 -3.88 1.11"}}, "notes": ["Where a top lies below the reactants or the products, the barrier is only the rise to the higher of those."], "run_times": ["a search for a fragment's layers with the learned potential PET-MAD (89 atoms): 1,288 s on 16 vCPUs (AMD EPYC).", "anneals by molecular dynamics, and relaxations with a learned potential, and not DFT (71 atoms): 128 s on one shared H100.", "relaxations with a learned potential, and not DFT (71 atoms): 1 s on one shared H100.", "rev-vdW-DF2 relaxation of a slab in our DFT code, 4 runs (71 atoms): 40 to 54 s each on 16 vCPUs (AMD EPYC).", "rev-vdW-DF2 single point on a slab in our DFT code, with a search for lower electronic states, 3 runs (71 to 74 atoms): 17 to 274 s each on 16 vCPUs (AMD EPYC).", "a search for a fragment's poses with the learned potential PET-MAD (66 atoms): 83 s on 16 vCPUs (AMD EPYC).", "a search for a step's saddles with the learned potential PET-MAD, 2 runs (67 to 74 atoms): 529 to 549 s each on 16 vCPUs (AMD EPYC).", "a search for a fragment's poses among spectators with the learned potential PET-MAD (73 atoms): 129 s on 16 vCPUs (AMD EPYC).", "rev-vdW-DF2 search for a saddle and its ends in our DFT code, with the learned potential PET-MAD choosing the steps (74 atoms): 922 s on 16 vCPUs (Intel Xeon).", "r²SCAN+rVV10 single point on a slab in our DFT code, with a search for lower electronic states, 2 runs (71 to 74 atoms): 104 to 141 s each on 16 vCPUs (AMD EPYC).", "optB88-vdW single point on a slab in our DFT code, with a search for lower electronic states, 2 runs (71 to 74 atoms): 49 to 56 s each on 16 vCPUs (AMD EPYC).", "RPBE single point on a slab in our DFT code, with a search for lower electronic states, 2 runs (71 to 74 atoms): 34 to 36 s each on 16 vCPUs (AMD EPYC).", "rev-vdW-DF2 force constants of an adsorbate by finite differences in our DFT code (74 atoms): 442 s on 16 vCPUs (Intel Xeon)."]}